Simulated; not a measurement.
{"formula": "PbZrO3", "space_group": "Pbam", "property": "a dopant's or impurity's charge states, levels and formation energy", "of": {"defect": "Ge on Pb's site", "site": ["Pb", "4g", 0.2027, 0.1301, 0]}, "series": ["Guests on Pb's site in PbZrO3 (Pbam)", "Ge on Pb's site in different crystals"], "results": {"r²SCAN": {"method": {"name": "r²SCAN supercell at one k-point, searched from several starting structures in PBEsol, corrected for its size, and set against HSE06's band edges, with the energies of the states that are stable or nearly so from a larger supercell of 160 atoms", "program": "VASP 6.6.1 for the supercells and the alignment of the band edges, and our DFT code for the host's permittivities, gap in HSE06 and competing phases, with our own scripts for the search, the relaxations and the size correction", "known_error": "As it's run here, against 16 measured levels of s and p elements on a site (12 in Si or Ge), this method was 0.09 eV off on average, or 7% of the gap (34% at worst), where guessing mid-gap is 31% off. That passed our mark. It gave no value for 2 more. The tests of the method as it's run here weren't blind: the calculation, and our rules for which values count, were refined after results on those cases had been seen, though nothing was fitted to them. Formation energies were checked only for 8 interstitial 3d metals in Si, and were 0.43 eV (16%) from measured ones on average, and mostly too low.", "formation_energies": "They are VASP's, all lowered by 0.01 eV, which is our DFT code's difference from it on single points at a charge of 0, each with its own elements. That is because VASP's PAW files here are lighter."}, "values": {"host_band_gap_in_HSE06_eV": 3.85, "stable_charges": [2, 0, -2], "transition_levels": [{"charges": "+2/0", "above_valence_band_eV": 1.63, "below_conduction_band_eV": 2.22}, {"charges": "0/-2", "above_valence_band_eV": 3.73, "below_conduction_band_eV": 0.13}], "formation_energy_with_fermi_level_at_valence_band_top_eV": {"+2": -1.97, "+1": 0.21, "0": 1.29, "-1": 5.45, "-2": 8.75}, "formation_energy_with_fermi_level_in_mid_gap_eV": 1.29, "growth_for_these_energies": {"favours_the_defect": "most", "chemical_potentials_from_elements_at_0_K_eV": {"Ge": -0.8, "Pb": 0.0}, "in_equilibrium_with": ["the phases into which the crystal would decompose, in its place", "elemental Pb", "solid PbO from the Materials Project", "solid Pb₃GeO₅ from the Materials Project"]}, "capture_of_a_carrier": {"charge_before": -2, "captures": "hole", "zero_phonon_line_eV": 3.3, "relaxation_energy_eV": 0.89, "mean_phonon_energy_meV": 44, "huang_rhys_factor": 20.0, "classical_barrier_to_nonradiative_capture_eV": 1.64, "emission_peak_if_radiative_eV": 2.41, "emission_width_at_300_K_eV": 0.56}}, "bader_charges": {"method": "Bader's partition of r²SCAN's density in our DFT code, on VASP's structures and spins, in units of e. They are usually much smaller than formal charges.", "by_the_cell's_charge": {"+2": {"guest": 2.37, "atom_that_it_replaces": 1.37, "nearest_neighbours": [{"element": "O", "count": 4, "mean_charge": -1.34, "in_the_perfect_crystal": -1.35}]}, "0": {"guest": 1.3, "atom_that_it_replaces": 1.37, "nearest_neighbours": [{"element": "O", "count": 3, "mean_charge": -1.37, "in_the_perfect_crystal": -1.35}]}, "−2": {"guest": 0.45, "atom_that_it_replaces": 1.37, "nearest_neighbours": [{"element": "O", "count": 2, "mean_charge": -1.38, "in_the_perfect_crystal": -1.35}]}}}, "second_code": {"method": "Our DFT code repeated the stable states in r²SCAN as single points on VASP's structures and spins, with its own PAW files and its own energies of the elements. It then searched each for a lower electronic state, with the spin free and the atoms held. The structures, the band edges, any change in a larger supercell and any hydrogen-like estimate are taken from the first calculation, so those aren't checked.", "levels_above_valence_band": {"(+2/0)": {"VASP_eV": 1.63, "dft_eV": 1.67, "difference_as_percent_of_the_gap": 1.1}, "(0/−2)": {"VASP_eV": 3.73, "dft_eV": 3.73, "difference_as_percent_of_the_gap": 0.1}}, "formation_energy_from_the_elements_in_mid_gap": {"VASP_eV": 0.5, "dft_eV": 0.49, "difference_as_percent": -3.0}, "search_by_charge": {"+2": "It found no state more than 0.05 eV lower.", "0": "It found no state more than 0.05 eV lower.", "−2": "It found no state more than 0.05 eV lower."}}, "g0w0": {"method": "Our DFT code ran G₀W₀ from r²SCAN, without spin–orbit coupling, on the host's own cell, with a k-mesh of 3×2×2, and on the defect's closed shells, with the supercell's 80 sites and one k-point. A closed shell's quasiparticle gives the level with the atoms held, and our own code corrects that for the cell's size, taking its charge as a point. VASP's energy of the relaxation that follows is added where an electron leaves, and subtracted where one arrives. A level that takes several electrons at once is the mean of its steps. These levels weren't converged in the cell's size or checked against measurements, and a d or f level can depend strongly on the functional from which G₀W₀ starts.", "host's_gap_eV": 4.21, "levels": {"(+2/0)": {"r²SCAN's_level_as_percent_of_HSE06's_gap": 42, "G₀W₀'s_level_above_its_valence_band_eV": 1.79, "as_percent_of_its_gap": 42, "steps": [{"from_charge": 2, "to_charge": 1, "G₀W₀'s_level_with_the_atoms_held_eV": 4.32, "r²SCAN's_relaxation_energy_eV": 1.66, "change_in_a_larger_supercell_eV": -0.12}, {"from_charge": 0, "to_charge": 1, "G₀W₀'s_level_with_the_atoms_held_eV": 0.12, "r²SCAN's_relaxation_energy_eV": 0.87, "change_in_a_larger_supercell_eV": 0.04}]}}}}, "HSE06": {"method": {"name": "HSE06 supercell at one k-point, with the atoms relaxed from where r²SCAN left them after a search in PBEsol, and corrected for its size, with r²SCAN's changes of energy in a larger supercell of 160 atoms", "program": "Our DFT code, after the semilocal runs in VASP 6.6.1, with our own scripts for the search, the relaxations and the size correction", "known_error": "As it's run here, against 18 measured levels of s and p elements on a site (13 in Si or Ge), this method was 0.08 eV off on average, or 9% of the gap (36% at worst), and mostly too high, where guessing mid-gap is 32% off. That passed our mark. The tests of the method as it's run here weren't blind: the calculation, and our rules for which values count, were refined after results on those cases had been seen, though nothing was fitted to them."}, "values": {"host_band_gap_eV": 3.93, "stable_charges": [2, 0, -2], "transition_levels": [{"charges": "+2/0", "above_valence_band_eV": 1.67, "below_conduction_band_eV": 2.25}, {"charges": "0/-2", "above_valence_band_eV": 3.81, "below_conduction_band_eV": 0.11}]}}, "DD-RSH-CAM": {"method": {"name": "DD-RSH-CAM supercell at one k-point, with the atoms relaxed from where r²SCAN left them after a search in PBEsol, and corrected for its size, with r²SCAN's changes of energy in a larger supercell of 160 atoms", "program": "Our DFT code, after the semilocal runs in VASP 6.6.1, with our own scripts for the search, the relaxations and the size correction", "known_error": "As it's run here, against 16 measured levels of s and p elements on a site (13 in Si or Ge), this method was 0.10 eV off on average, or 10% of the gap (42% at worst), and mostly too high, where guessing mid-gap is 31% off. That passed our mark. It gave no value for 2 more. The tests of the method as it's run here weren't blind: the calculation, and our rules for which values count, were refined after results on those cases had been seen, though nothing was fitted to them."}, "values": {"stable_charges": null, "transition_levels": null}}}, "agreement": "The functionals r²SCAN and HSE06 agree that this defect can turn positive (a donor level) or negative (an acceptor level), and that it is stable at a charge of +2, 0 and −2. A level counts here however deep it is, and needn't dope the crystal. The defect has no settled list of charges in DD-RSH-CAM. Of the levels that can be compared, (+2/0) differs most: r²SCAN and HSE06 put it 42% and 42% of the way up their gaps, and differ by under 1% of the gap. Levels that aren't settled in DD-RSH-CAM are left out of this comparison, and may differ more. These results aren't independent: the hybrids start from r²SCAN's structures and spins, or from each other's, and try no other charge, and r²SCAN takes HSE06's band edges.", "formation_energy_from_the_elements_in_mid_gap": {"about": "The guest comes from its element at 0 K, and any atom that it replaces returns to its own, so no compound limits their chemical potentials. The Fermi level is in the middle of HSE06's gap, and each method has its own lowest charge there. The elements have r²SCAN's structures and magnetic orders in each method, but for weak moments and moves worth under 0.05 eV, and any change that r²SCAN found in a larger supercell is added in each. Unless it's noted otherwise, the r²SCAN and rev-vdW-DF2 values are VASP's, shifted by our DFT code's difference from it on single points in r²SCAN. The HSE06 value comes from the same code and supercells as its levels, with no dispersion forces. The rev-vdW-DF2 value comes from single points in VASP on r²SCAN's structures and spins, at each charge within 0.5 eV of the lowest in r²SCAN. HSE06's and rev-vdW-DF2's formation energies haven't been checked against measurements.", "r²SCAN": {"program": "VASP, shifted towards our DFT code", "charge": 0, "energy_eV": 0.49}, "HSE06": {"program": "our DFT code", "charge": 0, "energy_eV": 0.21, "by_charge_with_fermi_level_at_valence_band_top_eV": {"+2": -3.14, "0": 0.21, "−2": 7.83}}, "rev-vdW-DF2": {"program": "VASP, shifted towards our DFT code", "charge": 0, "energy_eV": 0.3}, "agreement": {"on_the_sign": "they agree", "spread_eV": 0.28, "spread_as_percent_of_the_mean_size": 84}}, "explaining_quantities": {"about": "These are for the first supercell, and the charges that came out stable, except those whose energy is only an estimate. Each functional relaxes from the last one's structure, and stops once it's predicted to gain under 8 meV more (16 in r²SCAN, after its first step), so distances may be a few hundredths of an Å off its own minimum, or still the last one's. One k-point can split bonds that should be equal, by as much as 6% for a soft centre in a narrow gap, and so a splitting of that size doesn't show a real distortion. A guest's move off its site may be false too. Orbitals are Kohn–Sham ones at the supercell's one k-point, which misses the band edges, and count from that functional's own valence-band top with no correction for the cell's charge, so they aren't transition levels. The nearest atoms needn't all be bonded.", "host_band_edges_on_r²SCAN's_structure_with_the_mean_potentials_aligned": {"r²SCAN": {"valence_band_top_eV": 0.0, "conduction_band_bottom_eV": 3.27}, "HSE06": {"valence_band_top_eV": -0.44, "conduction_band_bottom_eV": 3.41}}, "host_static_permittivity_in_r²SCAN_principal_values": [45.6, 101.4, 156.6], "r²SCAN": {"moments_and_shares": "within VASP's atomic spheres", "nearest_atoms_of_the_replaced_atom_Å": {"O": [2.42, 2.45, 2.45, 2.68]}, "by_charge": {"+2": {"nearest_atoms_Å": {"O": [1.8, 1.81, 1.81, 1.84]}, "guest_off_its_site_Å": 0.68, "largest_move_of_a_host_atom_Å": 0.94, "the_cell's_moment_μB": 0, "highest_filled_orbital": {"eV": -0.17, "percent_on_the_guest": 0}, "lowest_empty_orbital": {"eV": 3.25, "percent_on_the_guest": 24}}, "0": {"nearest_atoms_Å": {"O": [1.97, 1.97, 1.99, 3.11]}, "guest_off_its_site_Å": 0.48, "largest_move_of_a_host_atom_Å": 0.28, "the_cell's_moment_μB": 0, "highest_filled_orbital": {"eV": 0.22, "percent_on_the_guest": 38}, "lowest_empty_orbital": {"eV": 3.87, "percent_on_the_guest": 0}}, "-2": {"nearest_atoms_Å": {"O": [2.03, 2.03], "Zr": [3.04, 3.04]}, "guest_off_its_site_Å": 0.37, "largest_move_of_a_host_atom_Å": 1.32, "the_cell's_moment_μB": 0, "highest_filled_orbital": {"eV": 2.24, "percent_on_the_guest": 34}, "lowest_empty_orbital": {"eV": 3.77, "percent_on_the_guest": 4}}}}, "HSE06": {"moments_and_shares": "Hirshfeld's and Voronoi's, in our DFT code", "nearest_atoms_of_the_replaced_atom_Å": {"O": [2.38, 2.43, 2.43, 2.74]}, "by_charge": {"+2": {"nearest_atoms_Å": {"O": [1.78, 1.79, 1.79, 1.82]}, "guest_off_its_site_Å": 0.66, "largest_move_of_a_host_atom_Å": 1.01, "the_cell's_moment_μB": 0, "highest_filled_orbital": {"eV": -0.22, "percent_on_the_guest": 0}, "lowest_empty_orbital": {"eV": 4.13, "percent_on_the_guest": 13}}, "0": {"nearest_atoms_Å": {"O": [1.96, 1.97, 1.97, 3.11]}, "guest_off_its_site_Å": 0.45, "largest_move_of_a_host_atom_Å": 0.29, "the_cell's_moment_μB": 0, "highest_filled_orbital": {"eV": 0.27, "percent_on_the_guest": 43}, "lowest_empty_orbital": {"eV": 4.53, "percent_on_the_guest": 0}}, "-2": {"nearest_atoms_Å": {"O": [2.03, 2.03], "Zr": [3.01, 3.02]}, "guest_off_its_site_Å": 0.35, "largest_move_of_a_host_atom_Å": 1.31, "the_cell's_moment_μB": 0, "highest_filled_orbital": {"eV": 2.41, "percent_on_the_guest": 36}, "lowest_empty_orbital": {"eV": 4.43, "percent_on_the_guest": 5}}}}, "DD-RSH-CAM": {"moments_and_shares": "Hirshfeld's and Voronoi's, in our DFT code", "nearest_atoms_of_the_replaced_atom_Å": {"O": [2.35, 2.39, 2.4]}, "by_charge": {"+2": {"is_settled": false, "nearest_atoms_Å": {"O": [1.78, 1.78, 1.78, 1.81]}, "guest_off_its_site_Å": 0.64, "largest_move_of_a_host_atom_Å": 1.17, "the_cell's_moment_μB": 0, "highest_filled_orbital": {"eV": -0.26, "percent_on_the_guest": 0}, "lowest_empty_orbital": {"eV": 4.68, "percent_on_the_guest": 10}}, "0": {"is_settled": false, "nearest_atoms_Å": {"O": [1.93, 1.94, 1.95]}, "guest_off_its_site_Å": 0.45, "largest_move_of_a_host_atom_Å": 0.33, "the_cell's_moment_μB": 0, "highest_filled_orbital": {"eV": 0.4, "percent_on_the_guest": 48}, "lowest_empty_orbital": {"eV": 4.99, "percent_on_the_guest": 1}}, "-2": {"is_settled": false, "nearest_atoms_Å": {"O": [2.0, 2.0], "Zr": [3.04]}, "guest_off_its_site_Å": 0.3, "largest_move_of_a_host_atom_Å": 1.21, "the_cell's_moment_μB": 0, "highest_filled_orbital": {"eV": 2.62, "percent_on_the_guest": 35}, "lowest_empty_orbital": {"eV": 4.95, "percent_on_the_guest": 4}}}}}, "structure": {"host": {"relaxed_in": "r²SCAN", "relaxed_by": "our DFT code", "cell": {"a": 5.916, "b": 11.826, "c": 8.22}, "sites": [["Pb", "4g", 0.2027, 0.1301, 0], ["Pb", "4h", 0.1936, 0.1242, 0.5], ["Zr", "8i", 0.2397, 0.3762, 0.2504], ["O", "4e", 0, 0, 0.2963], ["O", "4f", 0, 0.5, 0.2687], ["O", "4g", 0.1987, 0.9032, 0], ["O", "4h", 0.2235, 0.8446, 0.5], ["O", "8i", 0.0328, 0.2382, 0.2205]], "starting_structure": "a measured one from the Crystallography Open Database"}, "defect_in_r²SCAN": {"supercell_vectors_Å": [[-5.916, 0.0, 8.22], [5.916, 0.0, 8.22], [0.0, 11.826, 0.0]], "the_16_nearest_atoms_from_the_guest_by_charge_Å": {"+2": [["O", 0.72, -1.65, 0.0], ["O", -0.06, 1.07, 1.46], ["O", -0.06, 1.07, -1.46], ["O", -1.81, -0.3, 0.0], ["O", -0.69, -1.5, 2.5], ["O", -0.69, -1.51, -2.5], ["Zr", -2.15, -0.01, 2.15], ["Zr", -2.15, -0.01, -2.15], ["O", 1.34, 3.33, 0.0], ["Zr", 0.93, -2.8, 2.12], ["Zr", 0.93, -2.8, -2.12], ["O", 2.44, -1.4, -2.39], ["O", 2.44, -1.4, 2.39], ["Zr", 0.95, 3.0, -2.0], ["Zr", 0.95, 3.0, 2.0], ["Pb", -2.01, -3.15, 0.0]], "0": [["O", -0.61, 1.07, 1.54], ["O", -0.61, 1.07, -1.54], ["O", -1.87, -0.67, 0.0], ["O", -0.77, -1.76, 2.44], ["O", -0.77, -1.76, -2.45], ["Zr", -2.32, -0.33, -2.08], ["Zr", -2.32, -0.33, 2.09], ["O", 0.43, -3.12, 0.0], ["O", 1.06, 3.02, 0.0], ["O", 2.41, 1.37, -1.91], ["O", 2.41, 1.38, 1.91], ["Zr", 0.65, 2.69, -2.03], ["Zr", 0.65, 2.69, 2.04], ["Pb", -2.54, 2.62, 0.0], ["O", 2.24, -1.82, 2.29], ["O", 2.24, -1.82, -2.28]], "-2": [["O", -0.71, 1.19, 1.49], ["O", -0.71, 1.19, -1.49], ["Zr", -2.35, -0.19, -1.91], ["Zr", -2.35, -0.19, 1.92], ["O", 0.44, -3.01, 0.0], ["O", -0.89, -1.69, -2.4], ["O", -0.91, -1.71, 2.39], ["O", -3.11, 0.27, 0.0], ["O", 1.06, 3.17, 0.0], ["O", 2.34, 1.54, -2.11], ["Zr", 0.6, 2.81, -2.01], ["Zr", 0.6, 2.81, 2.02], ["O", 2.35, 1.55, 2.11], ["O", 2.16, -1.68, 2.34], ["O", 2.17, -1.7, -2.34], ["Pb", -1.91, -3.08, 0.02]]}}}, "notes": {"on all the methods": ["The perfect crystal gains by a distortion that a defect or a carrier set off in another calculation, so it is probably unstable at 0 K. These numbers count from the undistorted form, and a state whose cell has taken up that distortion comes out too low.", "Charges from +2 to −2 were calculated, in a supercell of 80 atoms whose images lie 10.1 Å apart. There, at one mean-value k-point, away from Γ, VASP relaxed 119 defect structures with PBEsol, and then, with r²SCAN, the best at each charge that the defect held. A relaxation stops, often at its first step in the second functional, once it is predicted to gain under 4 meV more in the first or 8 meV in the second (16 after its first step), and that gain is counted. One that runs out of steps may have up to 50 meV left. The size correction (after Kumagai and Oba) uses a static permittivity of 46 to 157 by axis. Of the structures in PBEsol, 48 began from random distortions on the reported site, at charges of +2, 0, −1 and −2, and one of these came to no usable end. Where PBEsol left other forms near the best there, the lowest few were relaxed in r²SCAN too. Last, eleven in PBEsol began from the best structure of a nearby charge. That stage found no clearly lower state that is counted. Since the first supercell's size can decide between close structures, one more of them, at a charge of −2, was relaxed in r²SCAN in a larger one too. No clearly lower state came of that. Each of two sites of Pb had its own search through the charges. The numbers here are for the site Pb1, on which the defect costs least in r²SCAN, to within 0.1 eV, in mid-gap.", "An electron that might trap itself beside it wasn't sought.", "An element's sites are numbered in the order in which the structure lists them.", "Every value leaves out spin–orbit coupling, which in r²SCAN narrows the host's gap by 0.29 eV (9%).", "The host was relaxed with its symmetry kept. On a coarser k-mesh that both codes took, VASP's gap with the supercell's PAW files differs from our DFT code's in HSE06 by +0.016 eV (+0.4%), and in DD-RSH-CAM by +0.048 eV (+1.1%). The conduction-band bottom is set by our DFT code's gap, so depths below it from VASP's cells would change by as much against VASP's own.", "DD-RSH-CAM's share of exact exchange comes from the electronic permittivity in r²SCAN, and wasn't made self-consistent. Fitted to the screening in the random-phase approximation on r²SCAN's bands, its inverse range is 1.36 Å⁻¹.", "The search can still miss a lower structure. In 91 settled defects of a random sample, twelve further random starting structures at each charge that they held lowered the least energy at some Fermi level by over 0.1 eV in 11, in r²SCAN's first supercell. The median of those falls was 0.4 eV (17% of the gap), and the largest 1.9 eV. Counting unstable charges too, 27 of 424 states fell by over 0.1 eV. This record's values include no such further random structures.", "To scale any error here, 0.1 eV is 2.6% of this crystal's gap in HSE06. The tests and other runs of ours that the methods' notes cite mostly used earlier builds of the programs."], "on r²SCAN": ["Aligned by the mean electrostatic potential, HSE06's valence-band top lies 0.45 eV below r²SCAN's, and its conduction-band bottom 0.14 eV above r²SCAN's, whose gap is 3.27 eV with the supercell's settings. Unless it is said below, a deep level stays put while those edges move, so its depth changes by that edge's shift.", "With r²SCAN, VASP also relaxed the states that are stable or nearly so in a larger supercell, of 160 atoms whose images lie 14.4 Å apart, and corrected them likewise. That changed their energies by +0.06 eV at +2, −0.06 eV at +1, −0.02 eV at 0, +0.14 eV at −1 and +0.17 eV at −2. The results include those changes, while the structures and the relaxation that follows a capture are the first cell's. Any other charge takes the change of the nearest one that was repeated. Counting from the valence-band top, the first cell alone gave (+2/0) at 1.67 eV; (0/−2) at 3.63 eV.", "The level (+2/0) takes more than one electron at once (negative U), and there the charge +1 lies 0.55 eV higher. The level (0/−2) takes more than one electron at once (negative U), and there the charge −1 lies 0.43 eV higher.", "At a charge of 0, it has 3 O at 1.98 Å, where Pb had 4 O at 2.41 to 2.68 Å (of which 1 O is now 3.15 Å away), and lies 0.5 Å off the site. At a charge of +2, it has 4 O at 1.80 to 1.84 Å, where Pb had 4 O at 2.41 to 2.68 Å, and lies 0.7 Å off the site, and one O atom has moved 0.9 Å towards the defect's site. At a charge of −2, it has 2 O at 2.03 Å, where Pb had 4 O at 2.41 to 2.68 Å (of which 2 O are now 3.05 to 3.12 Å away), and lies 0.4 Å off the site, and one O atom has moved 1.3 Å away from the defect's site.", "These energies put the crystal 34 meV per atom above its competing phases of other formulas, so it is taken as level with them, which narrows the chemical potentials' range or fixes them.", "At a charge of −2 the defect can capture a hole from the valence-band top, which frees 3.30 eV. The atoms then move, by 5.0 amu^½ Å in mass-weighted distance, and give 0.89 eV to phonons, so the emission peaks at 2.41 eV. Of that relaxation, 0.29 eV is the correction for the cell's size, mostly for the ions' polarisation beyond it. The motion and its forces are only those within the cell. By the forces that set off that motion, the phonons' mean energy is 44 meV, and so the Huang–Rhys factor is 20. That makes the band 0.47 eV wide at half its height in the cold, and 0.56 eV at 300 K. The two states' parabolas cross 1.6 eV up, which is the classical barrier to capture without light. Any error in HSE06's gap passes into these energies. This capture is at the level (−1/−2), 3.30 eV above the valence-band top and 0.56 eV below the conduction-band bottom. That isn't among the levels above, since the state at a charge of −1 misses being stable by 0.43 eV where it comes nearest. In that state, with one unpaired electron and 50% of the atoms' spin on one Ge, it has 2 O at 1.98 Å, where Pb had 4 O at 2.41 to 2.68 Å (of which 2 O are now 3.00 to 3.20 Å away), and lies 0.3 Å off the site, and one O atom has moved 1.0 Å away from the defect's site. Stiff modes rule the phonons' mean energy, so the Huang–Rhys factor is a lower bound. The hole is taken from its band's edge, though by this method it first traps itself in this crystal, by perhaps 0.29 eV, which would lower the zero-phonon line by as much. In our tests of an earlier version of this method in GaN, emission peaks were 0.15 to 0.9 eV too low, or 4 to 26% of its gap.", "That near the conduction-band bottom, and at so high a charge, (0/−2) may not lie in the gap at all, given the error of the correction for the cell's size.", "The levels on the other site are only for information, and are from r²SCAN's energies in the first supercell, counted from HSE06's valence-band top. On Pb2 it costs 0.07 eV more in mid-gap, and has (+2/0) at 1.73 eV; (0/−4) at 3.46 eV.", "O₂ is taken as no richer than at 1000 K and 1 bar, and all else is at 0 K. With the Fermi level less than 0.99 eV above the valence-band top its energy is below zero, so it would form until it had pushed the Fermi level back.", "The level (0/−2) lies inside r²SCAN's own conduction band, and would leave the gap if it moved with that edge to HSE06's. In such a compound of Pb, HSE06's gap may be too wide as well as too narrow, and the levels' depths err with it. The edges' error also passes into the formation energies of charged states, and of those with a shallow or localised carrier.", "The chemical potentials rest on energies at 0 K in r²SCAN, by our DFT code, of the elements, the host and any competing phases, each relaxed within its symmetry and searched for lower magnetic states in small cells. Those phases were picked from lists of known and predicted crystals by earlier calculations and learned potentials' estimates, so one may have been missed. Unmeasured cells that seem to be only the host with a little of the guest weren't counted.", "Only the nearest neighbours are listed, so longer bonds may be left out."], "on HSE06": ["Our DFT code then relaxed the perfect cell and five of the defect's structures in HSE06, on the same lattice. The perfect cell's atoms moved by up to 0.05 Å, which gained 0.08 eV, and the defect's structures were given the same moves beforehand. The valence-band top and the gap of 3.92 eV are HSE06's by our DFT code for the crystal's own cell, whose atoms were relaxed likewise, but on a k-mesh and with its symmetry kept. That widened the gap by 0.07 eV.", "At each structure's end our DFT code searched for a lower electronic state, with the net spin free. The atoms were held in that search, so it can miss a state that is lower only once they have moved. For the states that count it found none more than 0.03 eV lower.", "With r²SCAN, VASP also relaxed the states that are stable or nearly so in a larger supercell, of 160 atoms whose images lie 14.4 Å apart, and corrected them likewise. That changed their energies by +0.06 eV at +2, −0.06 eV at +1, −0.02 eV at 0, +0.14 eV at −1 and +0.17 eV at −2. HSE06 wasn't run in that cell, and its energies at those charges are given the same changes. Any other charge takes the change of the nearest one that was repeated.", "As the Fermi level rises through the gap, the defect's charge goes from +2 to 0, then −2. (+2/0) lies 1.67 eV above the valence-band top and 2.25 eV below the conduction-band bottom. It takes more than one electron at once (negative U), and there the charge +1 lies 0.49 eV higher. (0/−2) lies 3.81 eV above the valence-band top and 0.11 eV below the conduction-band bottom. It takes more than one electron at once (negative U), and there the charge −1 lies 0.47 eV higher.", "Counting from the valence-band top, the study from r²SCAN's energies, in HSE06's gap of 3.85 eV on r²SCAN's structure, has (+2/0) at 1.63 eV; (0/−2) at 3.73 eV.", "At a charge of 0, it has 3 O at 1.97 Å, where Pb had 4 O at 2.37 to 2.74 Å (of which 1 O is now 3.20 Å away), and lies 0.5 Å off the site. At a charge of +2, it has 4 O at 1.78 to 1.82 Å, where Pb had 4 O at 2.37 to 2.74 Å, and lies 0.7 Å off the site, and one O atom has moved 1.0 Å towards the defect's site. At a charge of −2, it has 2 O at 2.03 Å, where Pb had 4 O at 2.37 to 2.74 Å (of which 2 O are now 3.10 Å away), and lies 0.3 Å off the site, and one O atom has moved 1.3 Å away from the defect's site.", "The defect's own relaxation in HSE06 gained 0.12 eV at +2, 0.13 eV at +1, 0.02 eV at 0, 0.03 eV at −1 and 0.04 eV at −2.", "The following capture's numbers are only for information, and aren't settled, since one of its two states isn't counted as stable. At a charge of +1 the defect can capture a hole from the valence-band top, which frees 2.16 eV. The atoms then move, by 9.8 amu^½ Å in mass-weighted distance, and give 2.66 eV to phonons, which is more than that, so it gives off no light. Of that relaxation, 0.35 eV is the correction for the cell's size, mostly for the ions' polarisation beyond it. The motion and its forces are only those within the cell. By the forces that set off that motion, the phonons' mean energy is 26 meV, and so the Huang–Rhys factor is 103. The two states' parabolas cross 0.02 eV up, which is the classical barrier to capture without light. Any error in HSE06's gap passes into these energies. This capture is at the level (+2/+1), 2.16 eV above the valence-band top and 1.76 eV below the conduction-band bottom. That isn't among the levels above, since the state at a charge of +1 misses being stable by 0.49 eV where it comes nearest. In that state, with one unpaired electron and 52% of the atoms' spin on one Ge, it has 3 O at 1.80 to 1.83 Å, where Pb had 4 O at 2.37 to 2.74 Å (of which 1 O is now 3.17 Å away), and lies 0.7 Å off the site.", "That near the conduction-band bottom, and at so high a charge, (0/−2) may not lie in the gap at all, given the error of the correction for the cell's size.", "The levels on the other site are only for information, and are from r²SCAN's energies in the first supercell, counted from HSE06's valence-band top. On Pb2 it costs 0.07 eV more in mid-gap, and has (+2/0) at 1.73 eV; (0/−4) at 3.46 eV.", "In such a compound of Pb, HSE06's gap may be too wide as well as too narrow, and the levels' depths err with it.", "Only the nearest neighbours are listed, so longer bonds may be left out."], "on DD-RSH-CAM": ["Our DFT code then relaxed the perfect cell and five of the defect's structures in DD-RSH-CAM, on the same lattice. The perfect cell's atoms moved by up to 0.17 Å, which gained 0.35 eV, and the defect's structures were given the same moves beforehand. The valence-band top and the gap of 4.42 eV are DD-RSH-CAM's by our DFT code for the crystal's own cell, whose atoms were relaxed likewise, but on a k-mesh and with its symmetry kept. That widened the gap by 0.08 eV. DD-RSH-CAM's share of exact exchange falls from 100% at short range to 18% at long range, which is the inverse of the crystal's electronic permittivity, and is half way between at 0.4 Å. Where a band edge is made of d levels whose shell isn't full, DD-RSH-CAM's gap can be far too wide: by 1 to 3 eV in the monoxides from MnO to NiO (Liu et al., 2020, J. Phys.: Condens. Matter 32, 015502). In our tests it is 0.7 eV too wide in TiO₂, whose shell is empty, and in LiCoO₂, whose cobalt has no moment, it is 6.5 eV where HSE06 gives 4.2.", "At each structure's end our DFT code searched for a lower electronic state, with the net spin free. The atoms were held in that search, so it can miss a state that is lower only once they have moved. For the states that count it found none more than 0.03 eV lower.", "With r²SCAN, VASP also relaxed the states that are stable or nearly so in a larger supercell, of 160 atoms whose images lie 14.4 Å apart, and corrected them likewise. That changed their energies by +0.06 eV at +2, −0.06 eV at +1, −0.02 eV at 0, +0.14 eV at −1 and +0.17 eV at −2. DD-RSH-CAM wasn't run in that cell, and its energies at those charges are given the same changes. Any other charge takes the change of the nearest one that was repeated.", "Its levels in DD-RSH-CAM aren't settled, since the perfect crystal itself gains 0.35 eV in that hybrid, on r²SCAN's lattice, by the distortion that the defect sets off.", "Counting from the valence-band top, the study from r²SCAN's energies, in HSE06's gap of 3.9 eV, has (+2/0) at 1.63 eV; (0/−2) at 3.73 eV. That puts (+2/0) 2.22 eV and (0/−2) 0.13 eV below HSE06's conduction-band bottom.", "These further numbers aren't settled. By DD-RSH-CAM's own states, at +2, +1, 0, −1 and −2, (+2/0) lies 1.94 eV above the valence-band top, and (0/−2) lies 0.17 eV below the conduction-band bottom."]}, "run_times": ["HSE06 single point, with a search for lower states, in our DFT code (80 atoms): 17 s on one H100.", "HSE06 relaxation, with a search for lower states, in our DFT code (80 atoms): 17 s on one H200.", "HSE06 band edges of the host in our DFT code (40 atoms): 43 s on 16 vCPUs (AMD EPYC).", "HSE06 relaxation of the host's own cell in our DFT code (40 atoms): 519 s on 8 vCPUs (Intel Xeon).", "HSE06 band edges of the host in our DFT code (40 atoms): 272 s on 8 vCPUs (Intel Xeon).", "HSE06 relaxation, with a search for lower states, in our DFT code, 5 runs (80 atoms): 594 to 1,629 s each on 8 vCPUs (AMD EPYC).", "DD-RSH-CAM single point, with a search for lower states, in our DFT code (80 atoms): 790 s on 8 vCPUs (AMD EPYC).", "DD-RSH-CAM relaxation, with a search for lower states, in our DFT code, 7 runs (80 atoms): 965 to 7,984 s each on 8 vCPUs (AMD EPYC, Intel Xeon).", "DD-RSH-CAM band edges of the host in our DFT code (40 atoms): 105 s on 16 vCPUs (AMD EPYC).", "DD-RSH-CAM relaxation of the host's own cell in our DFT code (40 atoms): 431 s on 8 vCPUs (AMD EPYC).", "DD-RSH-CAM band edges of the host in our DFT code (40 atoms): 444 s on 8 vCPUs (Intel Xeon).", "HSE06 single point, with a search for lower states, in our DFT code (80 atoms): 176 s on 8 vCPUs (AMD EPYC).", "HSE06 single point of a reference in our DFT code, 2 runs (1 to 2 atoms): 18 to 20 s each on 8 vCPUs (AMD EPYC).", "r²SCAN single point, with a search for lower states, in our DFT code, 4 runs (80 atoms): 54 to 163 s each on 8 vCPUs (AMD EPYC, Intel Xeon).", "r²SCAN single point of a reference in our DFT code, 2 runs (1 to 2 atoms): 4 s each on 8 vCPUs (AMD EPYC).", "G₀W₀ of the host in our DFT code (40 atoms): 79 s on 16 vCPUs (AMD EPYC).", "G₀W₀ of a doped supercell in our DFT code, 2 runs (80 atoms): 75 to 529 s each on 16 vCPUs (AMD EPYC, Intel Xeon)."]}